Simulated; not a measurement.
{"formula": "YScO3", "space_group": "R-3", "property": "lattice thermal conductivity", "of": {"temperature_K": 600}, "method": {"name": "the phonons' Boltzmann equation with three-phonon, four-phonon and isotope scattering, and wave-like tunnelling between branches, on forces from r²SCAN", "program": "The DFT code, phono3py 4.13 and FourPhonon 1.3, with our own scripts for the force constants", "known_error": "In our test of r²SCAN near 300 K on 44 crystals that are bonded in three dimensions, it lay typically 13% above single crystals' measured values and 50% above polycrystals', and one in ten was off by a factor of 2."}, "notes": ["Y and Sc are ordered here on sites with like surroundings, over which a real sample may mix them at random. The conductivity is the ordered model's. Scattering by disorder is left out, so the disordered alloy's may be several times lower, above all where it mixes unlike masses.", "The conductivity is a mean over directions, for the perfect lattice as it is at 0 K, whether or not that survives to this temperature.", "The force constants were fitted to the forces in 142 randomly displaced supercells, with Born charges found by perturbation theory with r²SCAN.", "The strongest bonds set the cubic forces' share, which says little of a loosely held atom.", "The carriers' medians are weighted by the heat that each mode carries, and that of the free path needn't be the product of the other two. These medians follow whichever modes still carry the heat, so more scattering can raise them.", "Branches are counted from the lowest at each wavevector.", "The phonons' mesh has 1,089 wavevectors, and a listed mode's share of the heat is that of all its equivalent wavevectors together. The modes nearest Γ also stand for the longer waves that the mesh misses, so their shares, and those of the lowest frequencies, depend on the mesh.", "Tunnelling between branches is in the conductivity, and is left out of the shares of the heat and of the medians.", "The grains' walls are taken to scatter every phonon. The values by axis within one grain have the bulk crystal's tunnelling.", "Wavevectors q are in the reciprocal axes of the conventional cell.", "The remaining notes are on the crystal's structure and ground state.", "The gap in r²SCAN is typically 20 to 30% too narrow, by our tests."], "caution": "The crystal's structure or ground state is in some doubt; see the notes after the results.", "structure": {"cell": {"a": 5.542, "c": 14.709}, "sites": [["Y", "6c", 0, 0, 0.1376], ["Sc", "6c", 0, 0, 0.3521], ["O", "18f", 0.0211, 0.3056, 0.253]], "relaxed_in": "r²SCAN", "starting_structure": "a calculated one from the Open Quantum Materials Database"}, "values": {"conductivity_W_per_m_K": 4.7, "conductivity_by_axis_W_per_m_K": {"a": 4.8, "b": 4.8, "c": 4.5}, "isotopically_pure_conductivity_W_per_m_K": 4.7, "conductivity_in_100_nm_grains_W_per_m_K": 3.4, "conductivity_by_axis_within_one_100_nm_grain_W_per_m_K": {"a": 3.5, "b": 3.5, "c": 3.2}, "frequency_below_which_heat_is_carried_in_100_nm_grains_cm-1": {"50%": 85, "90%": 270}, "percent_of_heat_by_the_lowest_three_branches_in_100_nm_grains": 72, "lattice_thermal_diffusivity_mm2_per_s": 1.6, "isochoric_heat_capacity_MJ_per_m3_K": 2.98, "heat_carriers": {"median_free_path_nm": 34, "median_speed_km_per_s": 3.8, "median_lifetime_ps": 6.5, "percent_of_heat_capacity_that_carries_half_the_heat": 0.46}, "frequency_below_which_heat_is_carried_cm-1": {"50%": 70, "90%": 219}, "percent_of_heat_by_frequency_cm-1": {"0 to 50": 32, "50 to 100": 39, "100 to 150": 10, "150 to 200": 6, "200 to 250": 4, "250 to 300": 2, "300 to 350": 2, "over 350": 3}, "percent_of_heat_by_branch": {"1": 21, "2": 35, "3": 25, "4": 2, "5": 3, "6": 3, "7 to 30": 12}, "modes_that_carry_the_most_heat": [{"branch": 3, "at": "q = (1/11, 0, 0)", "equivalent_wavevectors": 6, "frequency_cm-1": 50, "speed_km_per_s": 7.7, "lifetime_ps": 19, "percent_of_heat": 7.5}, {"branch": 2, "at": "q = (1/11, 0, 0)", "equivalent_wavevectors": 6, "frequency_cm-1": 28, "speed_km_per_s": 4.4, "lifetime_ps": 42, "percent_of_heat": 5.5}, {"branch": 2, "at": "q = (1/11, 0, 1/3)", "equivalent_wavevectors": 6, "frequency_cm-1": 39, "speed_km_per_s": 4.0, "lifetime_ps": 35, "percent_of_heat": 3.9}, {"branch": 1, "at": "q = (1/11, 0, 0)", "equivalent_wavevectors": 6, "frequency_cm-1": 22, "speed_km_per_s": 3.6, "lifetime_ps": 34, "percent_of_heat": 3.0}, {"branch": 3, "at": "q = (0, 0, 1/3)", "equivalent_wavevectors": 2, "frequency_cm-1": 51, "speed_km_per_s": 6.6, "lifetime_ps": 21, "percent_of_heat": 2.9}, {"branch": 2, "at": "q = (0, 1/11, 1/3)", "equivalent_wavevectors": 6, "frequency_cm-1": 42, "speed_km_per_s": 4.4, "lifetime_ps": 21, "percent_of_heat": 2.9}, {"branch": 3, "at": "q = (1/11, 0, 1/3)", "equivalent_wavevectors": 6, "frequency_cm-1": 72, "speed_km_per_s": 7.1, "lifetime_ps": 7.6, "percent_of_heat": 2.7}, {"branch": 1, "at": "q = (0, 1/11, 1/3)", "equivalent_wavevectors": 6, "frequency_cm-1": 38, "speed_km_per_s": 3.9, "lifetime_ps": 25, "percent_of_heat": 2.7}], "heat_capacity_weighted_anharmonic_linewidth_percent_of_frequency": 3.8, "cubic_forces_at_classical_thermal_displacements_percent_of_harmonic": 20, "four_phonon_percent_of_heat_carrying_phonons_scattering": 6, "tunnelling_percent_of_conductivity": 13}, "ground_state": {"method": "r²SCAN", "program": "dft", "energy_above_hull_meV_per_atom": 61, "magnetic_order": "none"}, "notes_on_the_results": {"notes": ["The conductivity would be 6% higher without four-phonon scattering, and unchanged in the relaxation-time approximation.", "Our own correction for the longest sound waves, which phono3py's mesh samples poorly, gives 13% of the conductivity.", "Tunnelling isn't calculated again for the mean values without four-phonon scattering, with one isotope of each element and in grains, but is held at 0.61 W/(m K).", "By the fitted force constants, the lowest optical mode at Γ is 168 cm⁻¹, moving the atoms mostly along c, with 86% of its kinetic energy on Y and 13% on Sc; and the lowest mode of the waves that double the cell, at q = (1/2, 0, 1/2), is 85 cm⁻¹, with 61% of its kinetic energy on Y, 28% on O and 11% on Sc.", "A separate calculation of its harmonic spectrum, by frozen waves, found no imaginary mode at its own wavevectors.", "The remaining notes are on the crystal's structure and ground state.", "Another structure of this formula, one from the Materials Project in space group Pnma, lies 46 meV per atom below the crystal."]}, "run_times": {"this_property": ["Drawing of randomly displaced supercells: 2 s on 4 vCPUs (AMD EPYC).", "r²SCAN single point, 116 runs: from 14 s (30 atoms, 9 k-points) to 49 s (50 atoms, 2×2×2 k-mesh) on 4 vCPUs (AMD EPYC), summing to 55 min.", "r²SCAN single point, 30 runs (50 atoms): from 8 s to 14 s (both of those: 9 k-points) on 16 vCPUs (AMD EPYC), summing to 5.0 min.", "r²SCAN DFPT permittivity and Born charges with their ground state (10 atoms, 4×4×4 k-mesh, further k-points of its own for the field's response): 8 s on 16 vCPUs (AMD EPYC).", "phono3py and FourPhonon, phonon Boltzmann transport with three-phonon scattering and randomly sampled four-phonon processes, after a fit of force constants to given forces (10 atoms, 1,089 three-phonon q-points): 4.3 min on 16 vCPUs (Intel Xeon).", "Together these used 6.2 vCPU-hours."]}}